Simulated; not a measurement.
{"formula": "CsTiI2Cl", "space_group": "Cmcm", "property": "effective masses", "method": {"name": "r²SCAN+U+rVV10 without spin–orbit coupling or phonons, as the bare bands' conductivity masses, averaged over each edge's carriers at 300 K", "program": "The DFT code and BoltzTraP2 26.3.1"}, "notes": ["A carrier's mass is the harmonic mean over directions.", "The distance to the next band is the least at one k-point, among the states within 0.1 eV of the edge.", "The masses are averaged over magnetic domains.", "Spin–orbit coupling splits a degenerate valence top, and can make the holes' density-of-states mass lighter.", "The moments are held in their order, which a real crystal may have lost at 300 K. Another order, even of nearly the same energy, can halve or double a heavy mass.", "These masses can depend strongly on the U, and with the same U two codes differed by a quarter in one of our tests. Real carriers in such a crystal may hop as small polarons, which are left out.", "The remaining notes are on the crystal's structure and ground state.", "In our tests on five chlorides and bromides, the gap in r²SCAN with a U was up to 1.5 eV too narrow.", "r²SCAN+U+rVV10 can choose the wrong magnetic order, or give one to a crystal that really has none."], "caution": "Some of these results are doubtful; see the notes after them.", "values": {"electron_mass_mₑ": 11, "electron_masses_by_direction_mₑ": {"along b": 8.0, "along c": 9.6, "along a": 22}, "electron_density_of_states_mass_mₑ": 12, "effective_density_of_conduction_states_at_300_K_per_cm3": 9.9e+20, "distance_to_the_next_conduction_band_of_its_spin_eV": 0.0, "hole_mass_mₑ": 4.2, "hole_masses_by_direction_mₑ": {"along c": 1.9, "along b": 7.3, "along a": 16}, "hole_density_of_states_mass_mₑ": 6.2, "effective_density_of_valence_states_at_300_K_per_cm3": 3.9e+20, "distance_to_the_next_valence_band_of_its_spin_eV": 0.0}, "structure": {"cell": {"a": 8.216, "b": 13.357, "c": 6.596}, "sites": [["Cs", "4c", 0, 0.3442, 0.25], ["Ti", "4a", 0, 0, 0], ["I", "8g", 0.2485, 0.1, 0.25], ["Cl", "4c", 0, 0.8576, 0.25]], "relaxed_in": "r²SCAN+U+rVV10 (U = 1.4 eV on Ti)", "starting_structure": "a calculated one from the Open Quantum Materials Database"}, "ground_state": {"method": "r²SCAN+U+rVV10", "program": "dft", "energy_above_hull_meV_per_atom": 0, "magnetic_order": "antiferromagnetic"}, "notes_on_the_results": {"notes": ["Two bands of one spin meet at the valence top, to within 5 meV.", "The magnetic cell is twice as large as the crystal's primitive cell. That folds the bands, so the next band can be the same one, brought from another wavevector."], "on_the_method": {"known_error": "We have no test on magnets or on bands as narrow as its electrons' and holes', whose masses depend strongly on the functional and the U, and whose real carriers often hop as small polarons."}}, "run_times": {"this_property": ["r²SCAN+U+rVV10 single point with band energies, 6 runs (20 atoms, 60 k-points, spin-polarised): from 51 s (bands at 1 k-point) to 6.5 min (bands at 320 k-points) on 16 vCPUs (Intel Xeon), summing to 19 min.", "BoltzTraP2, band interpolation and Boltzmann transport (20 atoms, 12 bands, 371 irreducible k-points): 3 s on 4 vCPUs (Intel Xeon).", "Together these used 5.0 vCPU-hours."]}}